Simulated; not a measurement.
{"formula": "Al5Sb3Te3", "space_group": "Pmm2", "property": "lattice thermal conductivity", "of": {"temperature_K": 600}, "method": {"name": "the phonons' Boltzmann equation with three-phonon, four-phonon and isotope scattering, and wave-like tunnelling between branches, on forces from r²SCAN+rVV10", "program": "The DFT code, phono3py 4.13 and FourPhonon 1.3, with our own scripts for the force constants", "known_error": "In our test of r²SCAN near 300 K on 44 crystals that are bonded in three dimensions, it lay typically 13% above single crystals' measured values and 50% above polycrystals', and one in ten was off by a factor of 2."}, "notes": ["The crystal is taken as perfectly ordered, and any mixing of its elements on one kind of site, as in a solid solution, would usually lower the conductivity, and greatly if their masses differ widely.", "The conductivity is a mean over directions, for the perfect lattice as it is at 0 K, whether or not that survives to this temperature.", "The force constants were fitted to the forces in 128 randomly displaced supercells, with Born charges found by perturbation theory with r²SCAN.", "The strongest bonds set the cubic forces' share, which says little of a loosely held atom.", "The carriers' medians are weighted by the heat that each mode carries, and that of the free path needn't be the product of the other two. These medians follow whichever modes still carry the heat, so more scattering can raise them.", "The carriers' speed along a direction is only its part that way, and the figures that name no direction are of the mean.", "Branches are counted from the lowest at each wavevector.", "The phonons' mesh has 825 wavevectors, and a listed mode's share of the heat is that of all its equivalent wavevectors together. The modes nearest Γ also stand for the longer waves that the mesh misses, so their shares, and those of the lowest frequencies, depend on the mesh. The four-phonon rates are sampled at random, so the lifetime and share of a mode that is scattered mostly that way can be far off.", "Tunnelling between branches is in the conductivity, and is left out of the shares of the heat and of the medians.", "An element's sites are numbered in the order in which the structure lists them.", "Wavevectors q are in the reciprocal axes of the conventional cell.", "The values leave out spin–orbit coupling.", "The remaining notes are on the crystal's structure and ground state.", "Without spin–orbit coupling, a narrow gap in r²SCAN+rVV10 of a compound of Sb, Te, Hg or Tl can be too wide as well as too narrow."], "values": {"conductivity_W_per_m_K": 3.5, "conductivity_by_axis_W_per_m_K": {"a": 5.3, "b": 2.3, "c": 2.9}, "isotopically_pure_conductivity_W_per_m_K": 3.6, "conductivity_in_100_nm_grains_W_per_m_K": 2.5, "conductivity_by_axis_within_one_100_nm_grain_W_per_m_K": {"a": 4.0, "b": 1.6, "c": 2.0}, "frequency_below_which_heat_is_carried_in_100_nm_grains_cm-1": {"50%": 58, "90%": 105}, "percent_of_heat_by_the_lowest_three_branches_in_100_nm_grains": 37, "lattice_thermal_diffusivity_mm2_per_s": 2.7, "isochoric_heat_capacity_MJ_per_m3_K": 1.32, "heat_carriers": {"median_free_path_nm": 22, "median_speed_km_per_s": 1.7, "median_lifetime_ps": 13, "percent_of_heat_capacity_that_carries_half_the_heat": 3.3}, "heat_carriers_along_the_best_direction": {"median_speed_km_per_s": 1.5, "median_lifetime_ps": 12, "percent_of_heat_capacity_that_carries_half_the_heat": 2.8}, "heat_carriers_along_the_worst_direction": {"median_speed_km_per_s": 1.2, "median_lifetime_ps": 16, "percent_of_heat_capacity_that_carries_half_the_heat": 0.87}, "frequency_below_which_heat_is_carried_cm-1": {"50%": 49, "90%": 95}, "percent_of_heat_by_frequency_cm-1": {"0 to 20": 14, "20 to 40": 25, "40 to 60": 23, "60 to 80": 17, "80 to 100": 13, "100 to 120": 3, "120 to 140": 2, "over 140": 3}, "percent_of_heat_by_branch": {"1": 21, "2": 18, "3": 10, "4": 6, "5": 5, "6": 5, "7 to 33": 36}, "modes_that_carry_the_most_heat": [{"branch": 1, "at": "q = (1/15, 1/5, 1/11)", "equivalent_wavevectors": 8, "frequency_cm-1": 17, "speed_km_per_s": 2.0, "lifetime_ps": 84, "percent_of_heat": 1.8}, {"branch": 3, "at": "q = (1/15, 0, 0)", "equivalent_wavevectors": 2, "frequency_cm-1": 22, "speed_km_per_s": 4.0, "lifetime_ps": 56, "percent_of_heat": 1.5}, {"branch": 3, "at": "q = (0, 1/5, 0)", "equivalent_wavevectors": 2, "frequency_cm-1": 22, "speed_km_per_s": 4.0, "lifetime_ps": 49, "percent_of_heat": 1.4}, {"branch": 2, "at": "q = (0, 1/5, 1/11)", "equivalent_wavevectors": 4, "frequency_cm-1": 15, "speed_km_per_s": 2.1, "lifetime_ps": 110, "percent_of_heat": 1.3}, {"branch": 2, "at": "q = (1/15, 0, 1/11)", "equivalent_wavevectors": 4, "frequency_cm-1": 15, "speed_km_per_s": 2.0, "lifetime_ps": 99, "percent_of_heat": 1.2}, {"branch": 2, "at": "q = (1/15, 1/5, 1/11)", "equivalent_wavevectors": 8, "frequency_cm-1": 24, "speed_km_per_s": 2.5, "lifetime_ps": 38, "percent_of_heat": 1.2}, {"branch": 3, "at": "q = (1/15, 1/5, 0)", "equivalent_wavevectors": 4, "frequency_cm-1": 27, "speed_km_per_s": 3.4, "lifetime_ps": 32, "percent_of_heat": 1.1}, {"branch": 1, "at": "q = (0, 1/5, 1/11)", "equivalent_wavevectors": 4, "frequency_cm-1": 15, "speed_km_per_s": 2.2, "lifetime_ps": 71, "percent_of_heat": 1.0}], "heat_capacity_weighted_anharmonic_linewidth_percent_of_frequency": 1.3, "cubic_forces_at_classical_thermal_displacements_percent_of_harmonic": 25, "four_phonon_percent_of_heat_carrying_phonons_scattering": 29, "tunnelling_percent_of_conductivity": 3}, "structure": {"cell": {"a": 4.283, "b": 12.847, "c": 6.114}, "sites": [["Al", "1a", 0, 0, 0], ["Al", "2g", 0, 0.342, 0.0114], ["Al", "2h", 0.5, 0.1699, 0.5034], ["Sb", "1c", 0.5, 0, 0.2555], ["Sb", "2g", 0, 0.1724, 0.7588], ["Te", "1b", 0, 0.5, 0.757], ["Te", "2h", 0.5, 0.3457, 0.2786]], "relaxed_in": "r²SCAN+rVV10", "starting_structure": "a calculated one from the Alexandria database"}, "ground_state": {"method": "r²SCAN+rVV10", "program": "dft", "energy_above_hull_meV_per_atom": 7, "magnetic_order": "none"}, "notes_on_the_results": {"notes": ["The conductivity would be 52% higher without four-phonon scattering, and 2% lower in the relaxation-time approximation.", "Our own correction for the longest sound waves, which phono3py's mesh samples poorly, gives 7% of the conductivity.", "The grains' walls are taken to scatter every phonon. The conductivity in grains includes 0.11 W/(m K) of tunnelling, which was calculated again with the walls' scattering added to the modes' widths. The values by axis within one grain include tunnelling.", "Tunnelling isn't calculated again for the mean values without four-phonon scattering and with one isotope of each element, but is held at 0.11 W/(m K).", "By the fitted force constants, the lowest optical mode at Γ is 35 cm⁻¹, moving the atoms mostly along a, with 85% of its kinetic energy on Te (83% on Te1) and 13% on Sb; and the lowest mode of the waves that double the cell, at q = (0, 1/2, 0), is 17 cm⁻¹, moving the atoms mostly along a, with 56% of its kinetic energy on Sb (36% on Sb2 and 20% on Sb1), 27% on Te (27% on Te2) and 17% on Al. Under 40 cm⁻¹ the fit can be off by tens of cm⁻¹, and can hide a weak instability. A mode can be low because its atoms are heavy, so these shares needn't show which atom is held most loosely.", "A separate calculation of its harmonic spectrum, by frozen waves, found no imaginary mode at its own wavevectors."]}, "run_times": {"this_property": ["Drawing of randomly displaced supercells: 1 s on 4 vCPUs (AMD EPYC).", "r²SCAN+rVV10 single point, 132 runs: from 8 s (44 atoms, 4 k-points) to 34 s (55 atoms, 16 k-points) on 16 vCPUs (AMD EPYC), summing to 31 min.", "r²SCAN DFPT permittivity and Born charges with their ground state (11 atoms, 72 k-points, further k-points of its own for the field's response): 54 s on 16 vCPUs (AMD EPYC).", "phono3py and FourPhonon, phonon Boltzmann transport with three-phonon scattering and randomly sampled four-phonon processes, after a fit of force constants to given forces (11 atoms, 825 three-phonon q-points): 3.0 min on 16 vCPUs (AMD EPYC).", "Together these used 9.2 vCPU-hours."]}}